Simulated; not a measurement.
{"formula": "CoNiP", "space_group": "Pnma", "property": "plasma frequency and Fermi velocity", "method": {"name": "r²SCAN", "program": "The DFT code and BoltzTraP2 26.3.1", "known_error": "In our tests on 28 metals, its plasma frequencies missed the measured ones by 13% in the median and were mostly too high, most of all in the magnets Fe and FeSn, at 1.7 and 2.6 times the measured."}, "notes": ["BoltzTraP2 interpolated the bands from 1792 irreducible k-points. The sums over the Fermi surface are at 300 K, without spin–orbit coupling. The plasma frequency is Drude's, unscreened. All electrons are taken to have one mean free path λ, which isn't calculated. Correlations that make electrons heavier are left out.", "The remaining notes are on the crystal's structure and ground state.", "r²SCAN puts the magnetic metals Cr, Fe and Co too low in energy beside many of their compounds, so one that has been made can seem unstable, most of all where that element is among its competing phases."], "values": {"plasma_frequency_eV": 2.3, "rms_fermi_velocity_1e5_m_per_s": 2.62, "resistivity_times_mean_free_path_1e-16_ohm_m2": 26.5, "lowest_plasma_frequency_eV": 2.26, "highest_plasma_frequency_eV": 2.37, "resistivity_times_mean_free_path_along_best_axis_1e-16_ohm_m2": 24.5, "resistivity_times_mean_free_path_along_worst_axis_1e-16_ohm_m2": 30.0}, "structure": {"cell": {"a": 5.632, "b": 3.394, "c": 6.626}, "sites": [["Co", "4c", 0.0292, 0.25, 0.1582], ["Ni", "4c", 0.1356, 0.25, 0.5671], ["P", "4c", 0.2435, 0.25, 0.876]], "relaxed_in": "r²SCAN", "starting_structure": "a calculated one from the Alexandria database"}, "ground_state": {"method": "r²SCAN", "program": "dft", "energy_above_hull_meV_per_atom": 70, "magnetic_order": "none"}, "notes_on_the_results": {"notes": ["The plasma frequency is 2.37 eV along a, 2.27 along c and 2.26 along b, with a root mean square of 2.30. On their own k-mesh, these sums have 0.31 states per eV and atom at the Fermi level.", "The resistivity times λ is 24.5 × 10⁻¹⁶ Ω m² along a, 25.5 along b and 30.0 along c, with a harmonic mean of 26.5.", "The remaining notes are on the crystal's structure and ground state.", "The crystal lies 70 meV per atom above another structure of this formula, one built by analogy with a form of FeCoP, in space group Pnma too but with its atoms arranged differently."]}, "run_times": {"this_property": ["r²SCAN single point with band energies, 8 runs (12 atoms, 360 k-points): from 6 s (bands at 105 k-points) to 34 s (bands at 320 k-points) on 16 vCPUs, summing to 2.9 min.", "BoltzTraP2, band interpolation and Boltzmann transport, 4 runs (12 atoms, 4 bands): from 3 s (105 irreducible k-points) to 16 s (1,792 irreducible k-points) on 4 vCPUs (AMD EPYC), summing to 27 s.", "Together these used 48 vCPU-minutes."]}}